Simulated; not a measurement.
{"formula": "Cu2O", "space_group": "Imma", "property": "dielectric response", "method": {"name": "r²SCAN perturbation theory, at 0 K", "program": "dft", "known_error": "In our tests against measurements, in r²SCAN, electronic permittivities were typically 5% off (81 crystals)."}, "notes": ["HSE06, or a U, can also open a gap in a crystal that is really a metal, and an insulator's response then doesn't apply to it.", "The remaining notes are on the crystal's structure and ground state.", "r²SCAN binds monovalent Cu in oxides too weakly against divalent Cu and the metal, by about 0.1 eV for each Cu atom in our test against measurement. So it makes Cu₂O unstable against CuO and Cu, though the real one is stable.", "r²SCAN puts Cu's and Ag's filled d levels too high, so such a compound's gap is typically 0.8 to 1.5 eV too narrow, and can close."], "caution": "Some of these results are doubtful; see the notes after them.", "values": {"static_permittivity": null, "electronic_permittivity": null, "ionic_permittivity": null, "refractive_index": null, "principal_refractive_indices": null, "birefringence": null, "reflectance_below_the_gap": null, "electronic_polarisability_Å3_per_formula_unit": null, "static_permittivity_tensor": null, "electronic_permittivity_tensor": null, "born_charges_e": null, "infrared_active_frequencies_cm-1": null, "permittivity_that_each_adds": null, "other_optical_frequencies_cm-1": null, "highest_polar_longitudinal_frequency_cm-1": null}, "structure": {"cell": {"a": 6.645, "b": 7.445, "c": 3.163}, "sites": [["Cu", "4a", 0, 0, 0], ["Cu", "4c", 0.25, 0.25, 0.25], ["O", "4e", 0, 0.25, 0.993]], "relaxed_in": "r²SCAN", "starting_structure": "a calculated one from the Open Quantum Materials Database"}, "ground_state": {"method": "r²SCAN", "program": "dft", "energy_above_hull_meV_per_atom": 148, "magnetic_order": "none"}, "notes_on_the_results": {"notes": ["No permittivity is given. In r²SCAN the crystal has no gap, so it screens a steady field completely.", "The crystal has no gap in r²SCAN, and a separate run found one of 0.84 eV in HSE06.", "The remaining notes are on the crystal's structure and ground state.", "The crystal's relaxation began in space group Pnma with 12 atoms in the primitive cell, and ended within 0.03 Å of the higher symmetry of space group Imma.", "Another structure of this formula, a measured one (COD 9007497) in space group Pn-3m, lies 122 meV per atom below the crystal."]}}